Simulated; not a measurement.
{"formula": "Y2O2Te", "space_group": "I4/mmm", "property": "point defect", "of": {"defect": "interstitial Te"}, "method": {"name": "HSE06 supercell at one k-point, with the atoms held where r²SCAN left them after a search in PBEsol, and corrected for its size", "program": "VASP 6.6.1, with our DFT code for the band gap and the permittivities, and pydefect 0.10.1 for the correction"}, "notes": ["Charges from 0 to −2 were calculated, in a supercell of 60 atoms whose images lie 11.1 Å apart. There, at one mean-value k-point, away from Γ, VASP relaxed eleven defect structures with PBEsol, and then, with r²SCAN, the best at each charge that the defect held. A relaxation stops, often at its first step in the second functional, once it is predicted to gain under 4 meV more in the first or 8 meV in the second, and that gain is counted. One that runs out of steps may have up to 50 meV left. The size correction (after Kumagai and Oba) uses a static permittivity of 14 to 28 by axis.", "Only its likeliest places were calculated, so a lower one may have been missed. Only the nearest neighbours are listed, so longer bonds may be left out.", "The remaining notes are on the crystal's structure and ground state.", "The gap in r²SCAN is typically 20 to 30% too narrow, by our tests."], "values": {"host_band_gap_eV": 1.65, "stable_charges": [0], "further_charges_may_be_stable": true, "transition_levels": []}, "structure": {"cell": {"a": 3.924, "c": 12.464}, "sites": [["Y", "4e", 0, 0, 0.3367], ["O", "4d", 0, 0.5, 0.25], ["Te", "2a", 0, 0, 0]], "relaxed_in": "r²SCAN", "starting_structure": "a calculated one from the Materials Project"}, "ground_state": {"method": "r²SCAN", "program": "our DFT code", "energy_above_hull_meV_per_atom": 0, "magnetic_order": "none"}, "notes_on_the_results": {"notes": ["VASP then ran HSE06 on one of the defect's structures and on the perfect cell, with the atoms held. Those are the states that were stable in r²SCAN or might become so, and the hybrid hasn't tested any other charge. The valence-band top is the perfect cell's highest level, moved by r²SCAN's step from its k-point to the true top, and the gap of 1.7 eV is HSE06's by our DFT code. These values leave out spin–orbit coupling, which narrows the ground state's gap by 0.02 eV.", "The defect is neutral at every Fermi level, with no level found in the gap. No positive state was found to be stable in the gap. No negative state was found to be stable in the gap.", "Counting from the valence-band top, the study from r²SCAN's energies, in the same gap, has no level in the gap.", "At a charge of 0, it has 2 Te at 2.79 to 2.97 Å, 4 Y at 3.00 Å and 2 O at 3.23 Å, and one Te atom has moved 1.1 Å away from it.", "No run was made at a positive charge, since the search stops where PBEsol shows no level of the defect's own for more holes, so such a state isn't ruled out."], "on_the_method": {"known_error": "This sort of defect wasn't checked systematically, but donors' levels deeper than 0.1 eV were 0.3 eV from measured ones on average, and anion vacancies' 0.5 eV."}}, "run_times": {"this_property": ["Our DFT code, r²SCAN single point (5 atoms, 100 k-points): 4 s on 4 vCPUs (AMD EPYC).", "Our DFT code, HSE06 single point with band energies (5 atoms, 147 k-points, bands at 4 k-points): 6.1 min on 16 vCPUs (AMD EPYC).", "Our DFT code, r²SCAN single point with band energies (5 atoms, 243 k-points, bands at 4 k-points): 5 s on 4 vCPUs (AMD EPYC).", "Our DFT code, r²SCAN DFPT Γ-point phonons, permittivity and Born charges with their ground state (5 atoms, 147 k-points, further k-points of its own for the field's response): 34 s on 4 vCPUs (AMD EPYC).", "pydefect, finite-size charge corrections, 3 runs: 2 to 4 s each on 4 vCPUs (AMD EPYC), summing to 8 s.", "Its runs, timed or not, include those on the perfect crystal, and the semilocal search for the defect's structures."]}}